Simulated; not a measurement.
{"material": "amorphous Ta₅₀Ti₅₀ oxide", "nominal_atomic_percent": {"O": 69.23, "Ta": 15.38, "Ti": 15.38}, "how_its_cells_were_made": "The learned potential PET-MAD-S 1.6 cooled 6 melts of about 104 atoms (starting temperature 3900 to 4200 K) at 86 to 93 K/ps, with its pressure corrected to DFT's, to 45% of their starting temperature, and then to 300 K in a few ps. VASP, in r²SCAN+rVV10 without spin, then relaxed each glass's atoms and volume at 0 K. Springs kept the hot anions from pairing. So fast a quench leaves more disorder than a real glass has, and the composition may really crystallise or unmix.", "cell": "Number 2 of 6. One cell's values scatter about the glass's.", "atoms_in_the_cell": {"O": 72, "Ta": 16, "Ti": 16}, "structure": {"method": "A learned potential's quench, last relaxed in r²SCAN+rVV10 by our DFT code.", "cubic_cell_side_angstrom": 10.891, "positions_angstrom": {"O": [[9.92, 1.98, 7.46], [1.7, 0.95, 0.41], [9.6, 7.58, 4.96], [8.43, 4.78, 5.14], [0.04, 2.39, 10.15], [2.35, 9.05, 9.12], [7.39, 6.93, 3.91], [3.04, 5.42, 8.63], [9.16, 3.41, 0.77], [8.23, 7.97, 0.51], [0.74, 4.62, 9.26], [2.93, 3.38, 10.41], [6.68, 5.83, 7.06], [1.07, 0.81, 6.21], [0.12, 0.01, 9.27], [1.32, 2.51, 2.97], [3.55, 6.29, 0.65], [9.88, 5.95, 10.86], [5.36, 6.63, 9.05], [4.52, 8.59, 10.56], [6.29, 0.22, 6.79], [3.86, 8.09, 3.21], [6.02, 3.86, 2.86], [10.47, 0.89, 2.12], [1.57, 8.15, 1.33], [7.28, 8.02, 8.74], [0.93, 6.7, 7.45], [5.98, 3.49, 8.83], [2.78, 0.73, 8.68], [8.9, 10.24, 7.64], [7.95, 1.91, 2.94], [6.97, 5.81, 10.63], [8.16, 4.98, 2.7], [5.02, 9.49, 8.15], [2.1, 8.24, 5.23], [4.68, 0.55, 10.4], [1.98, 2.94, 7.78], [1.17, 4.73, 1.03], [2.74, 5.35, 5.89], [10.24, 9.61, 0.75], [10.74, 10.19, 4.45], [8.17, 10.81, 4.98], [3.42, 10.57, 6.04], [10.12, 7.09, 2.28], [10.2, 8.27, 9.53], [10.0, 2.25, 4.69], [7.06, 0.96, 9.0], [2.04, 6.26, 3.4], [7.6, 2.77, 6.58], [4.56, 7.9, 6.07], [10.82, 4.86, 3.81], [5.79, 7.79, 1.57], [4.6, 2.08, 7.21], [3.12, 2.4, 5.1], [3.37, 4.15, 3.13], [0.52, 9.44, 6.96], [6.95, 9.75, 10.32], [1.27, 6.92, 10.15], [5.67, 1.26, 4.29], [10.83, 4.38, 6.6], [5.08, 6.22, 4.14], [3.45, 10.07, 1.46], [6.68, 10.8, 1.66], [6.85, 8.81, 6.54], [4.07, 1.77, 2.29], [1.98, 0.1, 3.67], [5.87, 9.53, 4.18], [8.65, 0.63, 0.12], [5.55, 3.93, 5.24], [8.65, 4.44, 8.83], [6.56, 2.62, 0.55], [8.4, 9.48, 2.87]], "Ta": [[0.8, 8.26, 8.45], [6.43, 0.87, 10.87], [10.53, 0.66, 0.2], [9.96, 4.26, 10.18], [9.39, 6.13, 3.72], [1.53, 4.44, 2.82], [2.89, 1.53, 6.75], [9.37, 3.28, 6.08], [2.43, 5.33, 10.39], [3.23, 6.8, 4.72], [6.39, 7.69, 10.49], [3.45, 8.17, 1.36], [6.8, 5.09, 8.85], [4.61, 2.87, 3.92], [10.72, 7.64, 0.49], [1.6, 4.91, 7.37]], "Ti": [[3.88, 10.03, 9.38], [7.68, 3.33, 1.89], [1.95, 2.11, 9.7], [6.65, 5.01, 4.23], [5.88, 7.82, 3.38], [1.63, 9.97, 5.33], [7.24, 9.94, 8.18], [2.72, 0.72, 2.03], [6.36, 1.98, 7.58], [8.29, 9.68, 0.99], [0.27, 1.18, 3.72], [9.15, 9.35, 4.51], [7.09, 0.38, 3.56], [5.27, 9.8, 5.93], [5.87, 7.42, 7.38], [10.49, 0.29, 7.56]]}}, "density": {"method": "The volume that VASP's r²SCAN+rVV10 gave after the learned potential's quench.", "known_error": "It was 4% from the measured density (root mean square) in 45 oxide glasses and dense films.", "g_per_cm3": 6.19}, "thermal_conductivity": {"method": "Calculated by the harmonic theory of Allen and Feldman, in r²SCAN+rVV10 without spin, by our plane-wave PAW DFT code. That relaxed the cell's atoms again at its volume, to 0.003 eV/Å, and found its force constants by perturbation theory, at 500 eV and Γ. They were interpolated to 4×4×4 wavevectors, with the long-ranged forces of the Born charges. A mode's diffusivity sums its couplings to the others by the heat flux, and we gave that sum's delta function a Gaussian's standard deviation of 1.1 meV, which is four spacings of the lower half of the modes. The modes have Bose–Einstein statistics, and the structure is frozen at every temperature. Anharmonicity, the long free paths of sound waves, any electrons' heat and a film's interfaces are left out.", "known_error": "It usually reads low, and it failed its check on films. For about 55 bulk oxide glasses at room temperature, it gave a median 0.8 of the measured value, and 0.65 to 1.1 for eight in ten. About a quarter of those were measured as diffusivities, which we multiplied by our own heat capacities. For 19 oxide and nitride films the median was 0.8 too, but that range was 0.5 to 1.6, and it predicted the changes between one laboratory's films no better than assuming none. In–Zn and In–Ga–Zn oxides read 0.45 to 0.75, and no oxide of Hf or Zr could be checked. Other temperatures are nearly unchecked, and the cold values can be much lower still, as Si₃N₄'s was at 100 K.", "at_300_k_w_per_m_k": 0.824, "along_x_y_and_z_at_300_k_w_per_m_k": [0.806, 0.892, 0.774], "by_temperature_w_per_m_k": {"100 K": 0.393, "150 K": 0.554, "200 K": 0.673, "250 K": 0.76, "300 K": 0.824, "400 K": 0.907, "500 K": 0.956, "600 K": 0.986}}, "dielectric_response": {"method": "Perturbation theory in r²SCAN+rVV10 by our DFT code, on a shifted 2×2×2 mesh, with the ions' part from the harmonic modes at Γ. One soft mode can dominate that part in a cell.", "known_error": "These weren't themselves checked against measurements. In 356 oxide cells both constants were a median 2% above those of a method in VASP, whose static constant erred by about 25% against measured oxides. That one was 1.6 to 1.8 times too high for five of nine films with much La or Zr, and only 0.4 to 0.6 of the four highest measured constants, those of Nb₂O₅, SrTa₂O₆, LaLuO₃ and a bismuth borate.", "electronic_dielectric_constant": 4.96, "static_dielectric_constant": 25.2, "mean_born_charges_e": {"O": -2.61, "Ta": 6.66, "Ti": 5.07}}, "run_times": ["r²SCAN+rVV10 relaxation, perturbation theory with a field and Allen–Feldman sums in our DFT code (104 atoms): 575 s on 16 vCPUs (AMD EPYC)."]}